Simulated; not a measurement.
{"formula": "CeRu4P12", "space_group": "Im-3", "property": "a calculation that gave no result", "of": {"calculation": "an absorption spectrum", "settings": {"gap": "HSE06", "wavelength": 589, "thickness": 500}}, "method": {"name": "an absorption spectrum, for the crystal as relaxed in r²SCAN", "program": "dft"}, "notes": ["The remaining notes are on the crystal's structure and ground state.", "r²SCAN leaves the 4f electron of trivalent Ce at the Fermi level, which can make an insulator a metal. A partly filled 4f shell has several states in r²SCAN, and a calculation can end in one that is up to 0.1 eV per atom above the lowest.", "In our tests on intermetallic compounds and pnictides of trivalent Ce, HSE06 narrowed the gap in over a third, and widened it in most others. So the gap in r²SCAN can be too wide as well as too narrow.", "r²SCAN can choose the wrong magnetic order, or give one to a crystal that really has none."], "caution": "The crystal's structure or ground state is in some doubt; see the notes after the results.", "structure": {"cell": {"a": 8.065}, "sites": [["Ce", "2a", 0, 0, 0], ["Ru", "8c", 0.25, 0.25, 0.25], ["P", "24g", 0, 0.1436, 0.3567]], "relaxed_in": "r²SCAN", "starting_structure": "a calculated one from the Materials Project"}, "ground_state": {"method": "r²SCAN", "program": "dft", "energy_above_hull_meV_per_atom": 0, "magnetic_order": "antiferromagnetic", "kind_of_order_is_decided_in_this_method": false}, "notes_on_the_results": {"notes": ["The electrons settled in another state when the spectrum was calculated.", "The remaining notes are on the crystal's structure and ground state.", "The magnetic order is undecided, since the states that were compared may fill their orbitals differently."]}, "run_times": {"this_calculation": ["r²SCAN single point with independent-particle optics (34 atoms, 5×5×5 k-mesh, 173 empty bands, spin-polarised): 15 min on 16 vCPUs (AMD EPYC)."]}}